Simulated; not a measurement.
{"formula": "SrHI3O9", "space_group": "P2_1/c", "property": "relaxed structure and ground state", "method": {"name": "r²SCAN+rVV10", "program": "dft", "spin_orbit_shift_from": {"band gap": "r²SCAN+rVV10+SOC", "formation energy": "r²SCAN+rVV10+SOC"}, "in_general": "The crystal is relaxed with density functional theory in a plane-wave PAW code, using r²SCAN+rVV10, with spin. That is r²SCAN, a meta-GGA functional, with the nonlocal rVV10 term for dispersion forces. DFT starts from a learned potential's guess (PET-MAD or PET-OMat) where that lies near the starting structure, and from the starting structure too where the guess goes far. A few collinear magnetic orders are tried wherever a moment survives, and the relaxation keeps the starting symmetry unless such an order lowers it. All this is at 0 K, for perfectly ordered crystals, without zero-point energy, spin–orbit coupling or a Hubbard U."}, "values": {"volume_Å3_per_atom": 14.44, "density_g_per_cm3": 5.04, "formation_energy_eV_per_atom": -0.972, "cohesive_energy_eV_per_atom": 3.42, "band_gap_eV": 3.61, "least_direct_gap_eV": 3.61, "formation_energy_with_spin_orbit_eV_per_atom": -0.958, "band_gap_with_spin_orbit_eV": 3.55, "magnetic_order": "none"}, "structure": {"cell": {"a": 7.016, "b": 15.834, "c": 7.293, "beta": 93.64}, "sites": [["Sr", "4e", 0.2441, 0.0421, 0.3815], ["H", "4e", 0.0481, 0.6297, 0.807], ["I", "4e", 0.152, 0.2299, 0.0339], ["I", "4e", 0.2661, 0.5273, 0.381], ["I", "4e", 0.3794, 0.6874, 0.8563], ["O", "4e", 0.112, 0.5169, 0.1741], ["O", "4e", 0.1427, 0.1844, 0.2654], ["O", "4e", 0.1583, 0.1622, 0.6214], ["O", "4e", 0.1745, 0.0553, 0.0217], ["O", "4e", 0.1733, 0.612, 0.7593], ["O", "4e", 0.2155, 0.7425, 0.4611], ["O", "4e", 0.4133, 0.219, 0.0167], ["O", "4e", 0.4405, 0.6157, 0.0426], ["O", "4e", 0.4771, 0.0251, 0.8017]], "relaxed_in": "r²SCAN+rVV10", "starting_structure": "a calculated one from the Open Quantum Materials Database", "before_relaxation": {"space_group": "P2_1/c", "cell": {"a": 6.987, "b": 15.782, "c": 7.273, "beta": 93.35}, "sites": [["Sr", "4e", 0.2431, 0.0421, 0.3818], ["H", "4e", 0.044, 0.6308, 0.8079], ["I", "4e", 0.1469, 0.2299, 0.0326], ["I", "4e", 0.2676, 0.5269, 0.3857], ["I", "4e", 0.3812, 0.6879, 0.8569], ["O", "4e", 0.1152, 0.5178, 0.1747], ["O", "4e", 0.1366, 0.1853, 0.27], ["O", "4e", 0.1562, 0.1611, 0.6247], ["O", "4e", 0.1704, 0.0576, 0.0233], ["O", "4e", 0.1725, 0.6124, 0.7589], ["O", "4e", 0.215, 0.7399, 0.4627], ["O", "4e", 0.4126, 0.218, 0.0163], ["O", "4e", 0.4408, 0.6156, 0.046], ["O", "4e", 0.4823, 0.0265, 0.8063]]}}, "notes_on_the_results": {"notes": ["Relaxed SrHI₃O₉: space group P2_1/c, 56 atoms in the primitive cell, 14.44 Å³ per atom, 5.04 g/cm³", "Neighbours: Sr has 9 O (8 at 2.50 to 2.68 and 1 at 3.05 Å) [1 more O at 3.39 Å]. H has 1 O at 1.00 Å, and faces 1 O at 1.65 Å (O–H···O 177°). I1 and I3 have 4 O (3 at 1.80 to 1.97 and 1 at 2.24 to 2.38 Å). I2 has 3 O (1 at 1.80, 1 at 1.81 and 1 at 1.82 Å) [IO₃ trigonal pyramid]. O1 has 1 I at 1.81 Å and 2 Sr at 2.54 and 2.56 Å. O2 has 2 I at 1.84 and 2.38 Å and 1 Sr at 2.50 Å. O3 has 1 H at 1.65 Å on another atom, 1 I at 1.82 Å and 1 Sr at 2.68 Å. O4 and O9 have 1 I at 1.80 to 1.82 Å and 1 Sr at 2.65 to 2.66 Å. O5 has 1 H at 1.00 Å, 1 I at 1.97 Å and 1 Sr at 2.63 Å. O6 has 1 I at 1.80 Å. O7 has 2 I at 1.85 and 2.24 Å (122° apart). O8 has 1 I at 1.80 Å and 2 Sr at 2.53 and 3.05 Å.", "Formation energy: −0.972 eV per atom, from fcc Sr (space group Fm-3m, ferromagnetic in r²SCAN+rVV10, unlike the real metal; the moments lower it by about 8 meV per atom), H₂ molecules, solid I₂ (space group Cmce) and O₂ molecules.", "Magnetism: no moments survive from a start with parallel spins.", "Band gap (r²SCAN+rVV10): 3.61 eV, direct, at the zone-boundary point k = (0.5, 0, 0). Here k is in the reciprocal axes of the conventional cell.", "Band gap in r²SCAN+rVV10, with spin–orbit coupling: 3.55 eV, against 3.61 eV without it. With it the gap is direct, or nearly so.", "In r²SCAN+rVV10 the coupling raises the formation energy by 0.014 eV per atom, to −0.958."]}, "run_times": {"this_calculation": ["The learned potential PET-MAD, first guess at the structure, which DFT may not use (56 atoms): 27 s on 4 vCPUs (AMD EPYC).", "r²SCAN+rVV10 single point, 3 runs (56 atoms): from 17 s (8 k-points) to 60 s (48 k-points) on 16 vCPUs, summing to 1.7 min.", "r²SCAN+rVV10 relaxation (56 atoms, 12 k-points, 9 steps): 26 s on 16 vCPUs (AMD EPYC).", "r²SCAN+rVV10 single point with band energies, 2 runs (56 atoms, 16 k-points): 20 s (bands at 15 k-points) and 32 s (bands at 47 k-points) on 16 vCPUs (AMD EPYC).", "r²SCAN+rVV10+SOC single point with band energies (56 atoms, 8 k-points, bands at 11 k-points): 58 s on 16 vCPUs (Intel Xeon).", "Together these used 65 vCPU-minutes."]}}